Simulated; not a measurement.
{"formula": "C10H16ClN", "space_group": "P2_1", "property": "electric field gradients and quadrupole couplings", "method": {"name": "r²SCAN+rVV10", "program": "dft", "known_error": "In our tests on 74 crystals, 83 quadrupole couplings of various elements lay typically 10% from the measured ones, and within 25% four times in five, though small ones can be far off."}, "notes": ["The gradients are for atoms at rest. Vzz is the tensor's principal value of largest size. A coupling is the size of eQVzz/h, for the isotope's tabulated quadrupole moment Q (Stone, IAEA, INDC(NDS)-0833, 2021). A site's number counts its element's sites in the structure's order.", "Our tests had no ²H, and no ¹⁴N in a molecule. Where water or a CH₃, NH₃ or NH₄ group turns, a measured coupling is an average, and can be far smaller.", "The remaining notes are on the crystal's structure and ground state.", "In a crystal of molecules, the gap in r²SCAN+rVV10 was typically 35 to 45% narrower than by G₀W₀ in our tests."], "caution": "Some of these results are doubtful; see the notes after them.", "values": {"sites": {"C1": {"Vzz_1e21_V_per_m2": 2.93, "asymmetry": 0.11}, "C2": {"Vzz_1e21_V_per_m2": -0.84, "asymmetry": 0.67}, "C3": {"Vzz_1e21_V_per_m2": 2.91, "asymmetry": 0.24}, "C4": {"Vzz_1e21_V_per_m2": 2.75, "asymmetry": 0.43}, "C5": {"Vzz_1e21_V_per_m2": 0.82, "asymmetry": 0.16}, "C6": {"Vzz_1e21_V_per_m2": 3.57, "asymmetry": 0.25}, "C7": {"Vzz_1e21_V_per_m2": 3.01, "asymmetry": 0.05}, "C8": {"Vzz_1e21_V_per_m2": 3.78, "asymmetry": 0.16}, "C9": {"Vzz_1e21_V_per_m2": 2.69, "asymmetry": 0.27}, "C10": {"Vzz_1e21_V_per_m2": 3.15, "asymmetry": 0.07}, "H1": {"Vzz_1e21_V_per_m2": 2.65, "asymmetry": 0.03, "isotope": "2H", "quadrupole_coupling_size_MHz": 0.183, "highest_NQR_line_MHz": 0.138}, "H2": {"Vzz_1e21_V_per_m2": 2.83, "asymmetry": 0.07, "isotope": "2H", "quadrupole_coupling_size_MHz": 0.196, "highest_NQR_line_MHz": 0.15}, "H3": {"Vzz_1e21_V_per_m2": 2.33, "asymmetry": 0.05, "isotope": "2H", "quadrupole_coupling_size_MHz": 0.161, "highest_NQR_line_MHz": 0.123}, "H4": {"Vzz_1e21_V_per_m2": 2.91, "asymmetry": 0.06, "isotope": "2H", "quadrupole_coupling_size_MHz": 0.201, "highest_NQR_line_MHz": 0.154}, "H5": {"Vzz_1e21_V_per_m2": 2.77, "asymmetry": 0.04, "isotope": "2H", "quadrupole_coupling_size_MHz": 0.191, "highest_NQR_line_MHz": 0.145}, "H6": {"Vzz_1e21_V_per_m2": 2.64, "asymmetry": 0.04, "isotope": "2H", "quadrupole_coupling_size_MHz": 0.183, "highest_NQR_line_MHz": 0.139}, "H7": {"Vzz_1e21_V_per_m2": 2.27, "asymmetry": 0.05, "isotope": "2H", "quadrupole_coupling_size_MHz": 0.157, "highest_NQR_line_MHz": 0.12}, "H8": {"Vzz_1e21_V_per_m2": 2.79, "asymmetry": 0.08, "isotope": "2H", "quadrupole_coupling_size_MHz": 0.193, "highest_NQR_line_MHz": 0.149}, "H9": {"Vzz_1e21_V_per_m2": 2.8, "asymmetry": 0.03, "isotope": "2H", "quadrupole_coupling_size_MHz": 0.193, "highest_NQR_line_MHz": 0.146}, "H10": {"Vzz_1e21_V_per_m2": 2.62, "asymmetry": 0.08, "isotope": "2H", "quadrupole_coupling_size_MHz": 0.181, "highest_NQR_line_MHz": 0.139}, "H11": {"Vzz_1e21_V_per_m2": 2.82, "asymmetry": 0.07, "isotope": "2H", "quadrupole_coupling_size_MHz": 0.195, "highest_NQR_line_MHz": 0.15}, "H12": {"Vzz_1e21_V_per_m2": 2.82, "asymmetry": 0.04, "isotope": "2H", "quadrupole_coupling_size_MHz": 0.195, "highest_NQR_line_MHz": 0.148}, "H13": {"Vzz_1e21_V_per_m2": 2.58, "asymmetry": 0.06, "isotope": "2H", "quadrupole_coupling_size_MHz": 0.179, "highest_NQR_line_MHz": 0.137}, "H14": {"Vzz_1e21_V_per_m2": 2.88, "asymmetry": 0.07, "isotope": "2H", "quadrupole_coupling_size_MHz": 0.199, "highest_NQR_line_MHz": 0.152}, "H15": {"Vzz_1e21_V_per_m2": 2.66, "asymmetry": 0.09, "isotope": "2H", "quadrupole_coupling_size_MHz": 0.184, "highest_NQR_line_MHz": 0.142}, "H16": {"Vzz_1e21_V_per_m2": 2.86, "asymmetry": 0.06, "isotope": "2H", "quadrupole_coupling_size_MHz": 0.197, "highest_NQR_line_MHz": 0.151}, "N": {"Vzz_1e21_V_per_m2": 2.83, "asymmetry": 0.87, "isotope": "14N", "quadrupole_coupling_size_MHz": 1.4, "highest_NQR_line_MHz": 1.35}, "Cl": {"Vzz_1e21_V_per_m2": -2.43, "asymmetry": 0.35, "Vzz_axis": "at 87° to the line to its nearest atom, an H", "isotope": "35Cl", "quadrupole_coupling_size_MHz": 4.8, "highest_NQR_line_MHz": 2.45}}}, "structure": {"cell": {"a": 6.986, "b": 7.232, "c": 10.694, "beta": 97.31}, "sites": [["C", "2a", 0.1029, 0, 0.0222], ["C", "2a", 0.1289, 0.9216, 0.253], ["C", "2a", 0.1577, 0.9758, 0.9028], ["C", "2a", 0.1903, 0.8974, 0.1244], ["C", "2a", 0.2494, 0.2524, 0.2924], ["C", "2a", 0.2601, 0.0536, 0.3374], ["C", "2a", 0.3003, 0.8483, 0.8834], ["C", "2a", 0.3098, 0.1487, 0.5675], ["C", "2a", 0.335, 0.7713, 0.1045], ["C", "2a", 0.3895, 0.7464, 0.985], ["H", "2a", -0.0191, 0.9743, 0.2448], ["H", "2a", -0.0102, 0.0979, 0.0362], ["H", "2a", 0.052, 0.0775, 0.4594], ["H", "2a", 0.0861, 0.056, 0.8247], ["H", "2a", 0.1043, 0.3074, 0.2949], ["H", "2a", 0.1315, 0.7873, 0.3008], ["H", "2a", 0.2049, 0.9009, 0.4933], ["H", "2a", 0.2663, 0.1042, 0.657], ["H", "2a", 0.2817, 0.2595, 0.1954], ["H", "2a", 0.2797, 0.2955, 0.5539], ["H", "2a", 0.3386, 0.8246, 0.7896], ["H", "2a", 0.3527, 0.3394, 0.3505], ["H", "2a", 0.4095, 0.0048, 0.347], ["H", "2a", 0.4028, 0.6888, 0.1829], ["H", "2a", 0.4629, 0.1221, 0.5657], ["H", "2a", 0.4996, 0.6454, 0.9711], ["N", "2a", 0.1975, 0.0401, 0.4662], ["Cl", "2a", 0.2355, 0.6414, 0.5579]], "relaxed_in": "r²SCAN+rVV10", "starting_structure": "a measured one from the Crystallography Open Database"}, "ground_state": {"method": "r²SCAN+rVV10", "program": "dft", "energy_above_hull_meV_per_atom": 108, "magnetic_order": "none"}, "notes_on_the_results": {"notes": ["By Löwdin's projections, Cl's p orbital along the axis of Vzz holds 1.95 electrons, and the two across it 1.87 each on average. These counts move charge from anions to cations, so they compare only between sites with like neighbours, and to about 0.03 electron. In our tests an imbalance of under 0.2 electron followed the gradient poorly.", "Where the asymmetry is near 1, Vzz's sign and axis say little."]}, "run_times": {"this_property": ["r²SCAN+rVV10 single point with electric field gradients (56 atoms, 90 k-points): 29 s on 16 vCPUs (Intel Xeon).", "r²SCAN+rVV10 single point (56 atoms, 90 k-points): 53 s on 16 vCPUs (Intel Xeon).", "Together these used 22 vCPU-minutes."]}}